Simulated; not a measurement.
{"formula": "K2TiSi3O9", "space_group": "P6_3/m", "property": "large polarons", "method": {"name": "r²SCAN, by Fröhlich's model and Feynman's solution of it, from the band masses, the Born charges and the vibrations at Γ", "program": "dft", "known_error": "In our tests on six simple semiconductors and halides, the electrons' coupling lay within 20% of the value that follows from measurements in five (listed by Devreese, arXiv:cond-mat/0004497) and was half of it in CuCl (whose measured phonon we took from memory), and holes, edges of d or f bands and compounds of Pb, Bi or Po weren't tested."}, "notes": ["Masses are in electron masses, at the polar phonons' energy from each band edge, and α is the Fröhlich coupling. The model leaves out short-range forces, which can trap a carrier whatever its α.", "The remaining notes are on the crystal's structure and ground state.", "In a wide-gap oxide of Ti, V, Nb, Ta, Mo or W, the gap in r²SCAN is typically 0 to 15% below the measured edge of absorption, by our tests."], "values": {"electron_frohlich_coupling": null, "electron_polaron_binding_meV": null, "electron_polaron_mass_m_e": null, "hole_frohlich_coupling": 8.01, "hole_polaron_binding_meV": null, "hole_polaron_mass_m_e": null, "mean_longitudinal_polar_phonon_meV": 68}, "structure": {"cell": {"a": 6.772, "c": 9.965}, "sites": [["K", "4f", "1/3", "2/3", 0.0552], ["Ti", "2b", 0, 0, 0], ["Si", "6h", 0.3765, 0.126, 0.25], ["O", "6h", 0.4857, 0.4042, 0.25], ["O", "12i", 0.017, 0.7729, 0.6126]], "relaxed_in": "r²SCAN", "starting_structure": "a measured one from the Crystallography Open Database"}, "ground_state": {"method": "r²SCAN", "program": "dft", "energy_above_hull_meV_per_atom": 0, "magnetic_order": "none"}, "notes_on_the_results": {"notes": ["ε∞ is 2.99 and ε₀ is 10.3, and 1/ε∞ − 1/ε₀, as a mean over directions, is 0.237. The longitudinal polar modes that screen most lie between 17 and 138 meV. One mean stands for them only roughly.", "Electrons, at Γ: the conductivity mass is 4.7, and α uses ⟨√m⟩² = 9.4, over 3 bands. Summed over the polar modes, α is 11.10, and with a mean phonon of 67 meV the length √(ħ/2mω) is 2.5 Å. The polaron is bound by 1070 meV, and its mass is 7800. With the band's anisotropy, the coupling is taken to add to the polaron's mass as α = 17.68 would in a round band. The bands' mixing, which is left out, would make the polaron heavier. By direction and band, the masses run from about 1.7 to 69 or more, so one mass stands for them only roughly. The polaron's binding and mass are unsure, since so strongly coupled a carrier may well trap itself and hop, which a large polaron's model doesn't describe. None of these numbers for the electrons counts as a value, since in r²SCAN another valley at M, or a flat stretch of the band, lies within 0.05 eV of their edge, and the model leaves that out.", "Holes, at M: the conductivity mass is 3.6, and α uses ⟨√m⟩² = 5.0. Summed over the polar modes, α is 8.01, and with a mean phonon of 68 meV the length √(ħ/2mω) is 3.4 Å. The polaron is bound by 657 meV, and its mass is 490. With the band's anisotropy, the coupling is taken to add to the polaron's mass as α = 10.39 would in a round band. By direction and band, the masses run from about 2.3 to 19 or more, so one mass stands for them only roughly. The polaron's binding and mass count as no value, since so strongly coupled a carrier may well trap itself and hop, which a large polaron's model doesn't describe."]}, "run_times": {"this_property": ["r²SCAN DFPT Γ-point phonons, permittivity and Born charges with their ground state (30 atoms, 48 k-points, further k-points of its own for the field's response): 84 s on 16 vCPUs (Intel Xeon).", "r²SCAN single point with band energies, 2 runs (30 atoms, 48 k-points): 8 s (bands at 49 k-points) and 33 s (bands at 91 k-points) on 16 vCPUs.", "r²SCAN single point with band energies, 2 runs (30 atoms, 48 k-points, bands at 7 k-points): 22 to 25 s each on 4 vCPUs (Intel Xeon).", "Together these used 36 vCPU-minutes."]}}